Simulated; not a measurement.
{"title": "Selective deposition: a molecule's loss from a full layer of BuSH [butanethiol] on Ru(0001), with a quarter layer of O in hcp hollows (2×2), by heat", "notation": "A star marks what is bound to the surface. Where an atom or a bond is called the face's, it may be the layer's.", "scope": "Only a few sorts of loss were searched, and “the by-product” is whatever leaves the layer. The molecule's going back as it came isn't among them. What a scission leaves on the metal wasn't followed further. No other isomer of what leaves was searched.", "series": [{"series": "Selective deposition: a molecule's loss from a layer of BuSH [butanethiol] on each surface, by heat", "what_changes": "the surface"}, {"series": "Selective deposition: a molecule's loss from a layer of each inhibitor on Ru(0001), with a quarter layer of O in hcp hollows (2×2), by heat", "what_changes": "the inhibitor"}], "method": {"slab": "The slab was cut from the bulk crystal, with 4 atomic layers. The lowest 2 are held at the bulk's places. Its pattern was then repeated in a wider cell. It carries a layer of C₄H₉S from BuSH, held by S–Ru bonds (BuSH → C₄H₉S* + ½ H₂), with 10 in the cell, or 5.7 per nm². Learned potentials proposed that packing, and it's full by our own criterion. For each sort of loss up to three molecules were tried, from the half that the potential finds better held (or the nearest pairs, for a disulfide), and the easiest is given. A weaker one may go sooner, and the last ones later. For this record DFT relaxed all but the 56 held atoms of the slab's 259 (Ru₁₁₂C₄₀H₉₀S₁₀O₇), in a periodic cell of 14.27 by 14.27 Å at 120° (1.76 nm²) that is 30 Å high.", "dft": "Plane-wave PAW DFT, with a cutoff of 540 eV (around which the plane waves fade out), a 2×2 mesh of k-points shifted from Γ by 0.5 and 0.5 of a step, Gaussian smearing of 0.2 eV and a dipole correction. Each gas is one molecule in a box, at the same cutoff. Structures were converged on r²SCAN+rVV10's own forces, to 0.03 eV/Å unless a doubt says otherwise, by our optimiser, in which a learned potential only chooses the next point. Each energy is then a single point with a search for lower electronic states, magnetic ones included. The values in optB88-vdW, rev-vdW-DF2 and RPBE are such single points on r²SCAN+rVV10's structures, and not those methods' own minima or saddles. RPBE has no dispersion term, so can put a state that dispersion binds, as it does a large adsorbed molecule, far too high.", "search_for_reactions": "The sorts of reaction were chosen by rule, from the molecule's groups and the face's sites. Each was searched with the potential PET-MAD (PET-MAD-S 1.6, learned from r²SCAN without spin), with D3(BJ) added, from many conformers at a few sites of each kind, by climbing from half-made bonds and by driving them. DFT followed the likeliest paths of the likeliest sorts, going by their tops and by how firmly their products are held. A product is its own path's, and a lower one may lie at another site. A saddle has a negative curvature in DFT, and was followed down on both sides. No barrier was searched for between the layer and a path's own start. A lower path, or another reaction altogether, may exist.", "warnings": "The optimiser's points go through the program's interface for dynamics, which can warn of a trajectory's energy whenever the search jumps to an unrelated structure. A real change of electronic state at a given structure shows against its single point, and is then listed as a doubt.", "states": "All of these are r²SCAN+rVV10's, unless a key names another method. An atom's number is its place in the cell, and a bonded neighbour is any atom within about 1.3 times the sum of the covalent radii, which at a saddle can be a mere contact. Energies count from the surface before the step, with any arriving gas far away. An imaginary wavenumber is from DFT's curvature along a direction that the optimiser's model gave, so its size is a lower limit. Atoms' moments are Hirshfeld's. Where a molecule has no bound empty level, its LUMO is a state of its box. The dipole is the whole cell's, and is positive where its positive end is on top. Positions are those of the molecule and the atoms that hold it, with the vacuum along +z."}, "known_errors": ["This method's transition states missed our check against measurements: r²SCAN+rVV10 put 18 of 19, mostly of small molecules on silicon and metals, lower against the gas than experiments do, and was off by 0.38 eV on average (76% of their mean size, or 3.7 decades in a rate at 250 °C), and rev-vdW-DF2 by 0.30 eV (59%). A second check judged r²SCAN+rVV10's mean errors by pass marks that we fixed beforehand. Its measurements are mostly of small molecules, and its desorptions mostly of weakly bound ones, near 200 K. The 55 free-energy barriers to desorption from metals were 22% off, mostly too high, which passes, but is no better than guessing one value for all (rev-vdW-DF2 was 30% off, mostly too low, and misses). Without Au and Ag r²SCAN+rVV10's error is 32%, which would miss. The 31 on bare oxides and graphite were 18% off, which passes (rev-vdW-DF2 was 29% off, and misses). The 20 prefactors of desorption were 1.5 decades off, mostly too high, which only just passes, but is no better than guessing one value for all. The 16 free-energy barriers to a first reaction on metals were 26% off, mostly too low, which misses (rev-vdW-DF2 was 26% off, mostly too low, and misses). The 14 free-energy barriers to a layer's decomposition on metals were 51% off, mostly too high, which misses, and is no better than guessing one value for all (rev-vdW-DF2 was 50% off, and misses). The worst was four times too high, in a perfect layer that left its fragments no free site, and 3 more layers gave no value. The 10 chances that a precursor reacts at a collision were 4.2 decades off, too high in 8, which misses, and is no better than guessing one value for all (rev-vdW-DF2 was 4.0 decades off, too high in 8, and misses). About half of those references are our estimates from the dose that saturates a face, whereas the calculation is for its best site. The 12 chances that H₂ or CH₄ reacts at a collision with a metal were 1.6 decades off, too high in 12, which passes (rev-vdW-DF2 was 1.0 decades off, too high in 10, and passes). The 43 full layers' densities were 27% off, which misses. On metals the outcome was right for 42 of 43 molecules that react on heating, and 18 of 27 that leave whole, which misses. Another 5 of its slowest cases hadn't ended. No rate was checked for a precursor of Mo, Ru or Hf, on a native oxide, or for any precursor on a layer.", "Outside the rates, energies are electronic ones, extrapolated to no smearing, with no zero-point, thermal or entropy terms and no spin–orbit coupling. They hold for this slab and coverage, and the slab's size wasn't varied for this case.", "The layer is one small, perfect patch, and its neighbours' rearranging adds noise to every energy. A molecule beside a gap, a step or an earlier loss may go much sooner. One that has made further bonds to the face or to its neighbours, which this layer leaves out, may go much later.", "These are calculated steps on ideal slabs, and no forecast of whether or where a film grows, even where the methods agree. A rule that we built on such steps called 22 of 50 published cases of selective deposition rightly (44%), where always saying “no selectivity” gets 25."], "doubts": ["Some of these results are doubtful; see the notes after them."], "reactions": [{"sort": "loss of an alkene", "equation": "C₄H₉S* → C₄H₈ + SH*", "reacting_bonds": {"where_the_path's_search_began": "with a hydrogen going to an S atom bonded to one C and three Ru, for the third molecule that was tried", "bonds_to_form": ["H257–S250"], "bonds_to_break": ["S250–C249", "C248–H257"]}, "outcome": "Two saddles were found on the path.", "values": [{"quantity": "energy of the highest saddle, from the surface before it", "eV": {"r²SCAN+rVV10": 1.66, "optB88-vdW": 1.56, "rev-vdW-DF2": 1.56, "RPBE": 1.7}, "agreement": "The slab's 3 methods with dispersion agree on the sign, and span 0.10 eV, or 6% of r²SCAN+rVV10's value. RPBE, without dispersion, has the same sign as r²SCAN+rVV10."}, {"quantity": "reaction energy with all the products on the surface, from the surface before it"}, {"quantity": "reaction energy with the by-product in the gas, from the surface before it"}, {"quantity": "desorption energy of the by-product, which includes the surface's relaxation afterwards, with no barrier searched for", "eV": {"r²SCAN+rVV10": 0.43, "optB88-vdW": 0.53, "rev-vdW-DF2": 0.32, "RPBE": -1.14}, "agreement": "The slab's 3 methods with dispersion agree on the sign, and span 0.21 eV, or 49% of r²SCAN+rVV10's value. RPBE, without dispersion, has the opposite sign to r²SCAN+rVV10."}], "notes": ["Where two minima follow each other on the path, the saddle between them wasn't located. They can differ in conformation or in bonding."], "states": [{"state": "the path's start", "is": "a minimum", "energy_eV": 0.12, "lengths_Å": {"H257–S250": 2.8, "S250–C249": 1.85, "C248–H257": 1.09}}, {"state": "saddle 1", "is": "a saddle", "energy_eV": 0.74, "lengths_Å": {"H257–S250": 3.0, "S250–C249": 2.52, "C248–H257": 1.1}, "angles_deg": {"C249–S250–H257": 44, "C248–H257–S250": 94}, "imaginary_wavenumber_per_cm": 149, "bonded_neighbours_Å": {"C248": "H256 1.09, H257 1.10, C249 1.48, C247 1.54", "C249": "H259 1.08, H258 1.08, C248 1.48", "S250": "Ru98 2.30, Ru86 2.33, Ru100 2.34", "H257": "C248 1.10"}, "bader_charges_e": {"C248": 0.07, "C249": -0.08, "S250": -0.4, "H257": -0.01}, "moments_muB": {"cell": 0.77, "C248": 0.03, "C249": 0.49, "S250": 0.01, "H257": 0.02}, "work_function_eV": 3.32, "dipole_e_Å": 1.75}, {"state": "intermediate 1", "is": "a minimum", "lengths_Å": {"H257–S250": 3.02, "S250–C249": 3.63, "C248–H257": 1.1}}, {"state": "intermediate 2", "is": "a minimum", "energy_eV": 0.7, "lengths_Å": {"H257–S250": 2.79, "S250–C249": 3.63, "C248–H257": 1.09}}, {"state": "saddle 2", "is": "a saddle", "energy_eV": 1.66, "lengths_Å": {"H257–S250": 1.62, "S250–C249": 3.75, "C248–H257": 1.39}, "angles_deg": {"C249–S250–H257": 10, "C248–H257–S250": 159}, "imaginary_wavenumber_per_cm": 1828, "bonded_neighbours_Å": {"C248": "H256 1.09, H257 1.39, C249 1.37, C247 1.52", "C249": "H259 1.08, H258 1.08, C248 1.37", "S250": "H257 1.62, Ru86 2.34, Ru100 2.35, Ru98 2.36", "H257": "C248 1.39, S250 1.62"}, "bader_charges_e": {"C248": -0.09, "C249": -0.06, "S250": -0.47, "H257": 0.19}, "moments_muB": {"cell": 0.24, "C248": -0.01, "C249": 0.16, "S250": -0.01, "H257": 0.02}, "work_function_eV": 3.23, "dipole_e_Å": 1.84}, {"state": "the path's end", "is": "a minimum", "energy_eV": 1.06, "lengths_Å": {"H257–S250": 1.37, "S250–C249": 3.74, "C248–H257": 3.07}, "bonded_neighbours_Å": {"C248": "H256 1.09, C249 1.33, C247 1.50", "C249": "H259 1.08, H258 1.09, C248 1.33", "S250": "H257 1.37, Ru86 2.35, Ru100 2.41, Ru98 2.63", "H257": "S250 1.37"}, "bader_charges_e": {"C248": -0.04, "C249": -0.07, "S250": -0.27, "H257": 0.01}, "work_function_eV": 3.28, "dipole_e_Å": 1.8}, {"state": "the surface after the step", "is": "a minimum", "lengths_Å": {"H257–S250": 1.37}, "bonded_neighbours_Å": {"S250": "H257 1.37, Ru86 2.37, Ru100 2.41, Ru98 2.65", "H257": "S250 1.37"}, "bader_charges_e": {"S250": -0.29, "H257": 0.01}, "work_function_eV": 3.31, "dipole_e_Å": 1.76}, {"state": "the leaving gas", "is": "a molecule of C₄H₈", "bonded_neighbours_Å": {"C248": "H256 1.09, C249 1.33, C247 1.50", "C249": "H258 1.08, H259 1.08, C248 1.33"}, "bader_charges_e": {"C248": -0.03, "C249": -0.05}, "homo_lumo_gap_eV": {"r²SCAN+rVV10": 6.05}}], "positions_Å": {"saddle 2": "Ru86 4.58 7.39 12.36; Ru98 5.06 9.93 12.37; Ru100 2.63 9.14 12.36; C246 4.72 9.75 18.95; C247 4.55 9.26 17.51; C248 5.48 9.92 16.52; C249 5.63 11.28 16.49; S250 4.08 8.77 14.18; H251 5.75 9.60 19.30; H252 4.50 10.82 19.03; H253 4.05 9.22 19.63; H254 3.52 9.45 17.20; H255 4.68 8.18 17.46; H256 6.34 9.34 16.18; H257 4.87 9.63 15.31; H258 6.32 11.76 15.81; H259 4.95 11.92 17.04", "the surface after the step": "Ru86 4.58 7.41 12.36; Ru98 5.08 9.96 12.31; Ru100 2.66 9.14 12.39; S250 4.00 8.61 14.32; H257 4.93 9.58 14.60"}}, {"sort": "S–C scission", "equation": "C₄H₉S* → C₄H₉* + S*", "outcome": "All the structures that it had calculated, on any proposed path, were then linked to their near neighbours. The top that is given is the highest structure on the lowest such chain from the whole molecule to a product of this sort, perhaps at another site. That product is the one given on the surface. Any doubts or notes on a saddle or a path are the first search's.", "doubts": ["Its top is the highest structure on the lowest way through all that DFT's search calculated, and may be no true saddle."], "values": [{"quantity": "energy of the approximate top, from the surface before it", "eV": {"r²SCAN+rVV10": 0.74, "optB88-vdW": 0.71, "rev-vdW-DF2": 0.75, "RPBE": 0.63}, "agreement": "The slab's 3 methods with dispersion agree on the sign, and span 0.04 eV, or 5% of r²SCAN+rVV10's value. RPBE, without dispersion, has the same sign as r²SCAN+rVV10."}, {"quantity": "reaction energy with all the products on the surface, from the surface before it"}], "states": [{"state": "the approximate top", "lengths_Å": {"S250–C249": 2.52, "C249–Ru98": 3.83}, "bonded_neighbours_Å": {"Ru98": "O119 1.96, S250 2.30, 9 Ru at 2.54 to 2.82", "C249": "H259 1.08, H258 1.08, C248 1.48", "S250": "Ru98 2.30, Ru86 2.33, Ru100 2.34"}, "bader_charges_e": {"Ru98": 0.39, "C249": -0.08, "S250": -0.4}, "moments_muB": {"cell": 0.77, "Ru98": 0.0, "C249": 0.49, "S250": 0.01}, "work_function_eV": 3.32, "dipole_e_Å": 1.75}, {"state": "the products together on the surface", "bonded_neighbours_Å": {"Ru98": "O119 1.96, S250 2.30, 9 Ru at 2.55 to 2.82", "C249": "H259 1.08, H258 1.08, C248 1.48", "S250": "Ru98 2.30, Ru86 2.31, Ru100 2.33"}, "bader_charges_e": {"Ru98": 0.39, "C249": -0.1, "S250": -0.46}, "moments_muB": {"cell": 1.0, "Ru98": 0.0, "C249": 0.69, "S250": 0.0}, "work_function_eV": 3.39, "dipole_e_Å": 1.68}]}], "rates": {"about": "Rates are by transition-state theory, from each named method's energies on r²SCAN+rVV10's structures, with a value for each temperature. The spread is the range of the methods' logarithms. rev-vdW-DF2 and optB88-vdW are close kin, so their agreement shows little. Gases are ideal, with their translation, rigid rotation, symmetry number and spin. Calculated vibrations are r²SCAN+rVV10's harmonic ones, of the whole molecule and of the surface's light atoms that it engages. A small imaginary one counts as real, and any under 50 cm⁻¹ is raised to that. Estimated vibrations come from a rule of ours, which turns a gas's rigid motions into soft vibrations and is fitted to calculated ones, so their prefactors are only typical ones. On 919 calculated states, most of them outside that fit, it misses the free energy's thermal part by 12% on average (about 13-fold in a rate at 280 °C), and by far more with bulky ligands, so it's shifted to match a like calculated state where there is one. Every site is taken to cover 0.2 nm², to match the calculated one, to ignore its neighbours and to trap each molecule that strikes it while it's empty. Desorption follows from that by detailed balance. “At once” marks a constant over kT/h, about 10¹³ s⁻¹, where this theory fails and no spread is given. A reaction's rate is how fast an unreacted site is converted for good, if that were its only reaction. A product can fall back until its by-product leaves, or until a further step uses it up, which is assumed to take a second. Only the time that a site spends unreacted is counted, so a rate can exceed that step's. A layer's group that leaves as a molecule counts as lost only once it's in the gas. Tunnelling, other conformers and a weakly bound molecule's free gliding are left out, so the spread isn't the whole error. These are single steps on an ideal face, and not rates of growth.", "celsius": [150, 250, 350, 450], "reactions": [{"equation": "C₄H₉S* → C₄H₈ + SH*", "vibrations": "estimated", "over_its_transition_state": {"log10_prefactor_per_second_at_250_C": 13.1, "arrhenius_activation_energy_eV_at_250_C": {"r²SCAN+rVV10": 1.59, "rev-vdW-DF2": 1.49, "optB88-vdW": 1.48}, "log10_rate_constant_per_second": {"r²SCAN+rVV10": [-5.8, -2.2, 0.3, 2.0], "rev-vdW-DF2": [-1.3, 1.0, 2.7], "optB88-vdW": [-1.2, 1.1, 2.8]}}, "desorption_of_its_by_product": {"log10_rate_constant_per_second": {"r²SCAN+rVV10": ["at once", "at once", "at once", "at once"], "rev-vdW-DF2": ["at once", "at once", "at once", "at once"], "optB88-vdW": [11.8, 12.9, "at once", "at once"]}}}, {"equation": "C₄H₉S* → C₄H₉* + S*", "note": "An approximate top stands in for its transition state, so its rate is rough. By r²SCAN+rVV10 at 150 °C its product mostly falls back, so its rate rests on the assumed further step, and would be higher if that is quicker, as when its parts move apart on the metal or one of them desorbs.", "vibrations": "calculated and estimated", "over_its_transition_state": {"log10_prefactor_per_second_at_250_C": 13.7, "arrhenius_activation_energy_eV_at_250_C": {"r²SCAN+rVV10": 0.7, "rev-vdW-DF2": 0.71, "optB88-vdW": 0.67}, "log10_rate_constant_per_second": {"r²SCAN+rVV10": [5.4, 7.0, 8.1, 8.9], "rev-vdW-DF2": [5.3, 6.9, 8.0, 8.8], "optB88-vdW": [5.8, 7.3, 8.4, 9.1], "spread": [0.5, 0.4, 0.4, 0.3]}}}]}, "notes_on_the_results": {"doubts": ["The layer is crowded, in that its weakest molecule gains 0.9 eV less than a lone one in r²SCAN+rVV10. Any one molecule's loss can relieve that, so a fast loss may only thin the layer.", "In C₄H₉S* → C₄H₉* + S* nothing was followed to the gas. Its products were reached by no joined path, and may still lie far above their lowest places. So the molecule may decompose nearly as fast as it crosses that top.", "Some states of C₄H₉S* → C₄H₉* + S* were found at another of the layer's molecules than its first path, so the atoms that are listed for those may be a bystander's."]}, "run_times": ["r²SCAN+rVV10 relaxation, with the learned potential PET-MAD choosing the steps, 4 runs (247 to 259 atoms): 202 to 971 s each on 32 vCPUs (AMD EPYC, Intel Xeon).", "r²SCAN+rVV10 single point, with a search for lower electronic states, 17 runs (247 to 259 atoms): 963 to 4,109 s each on 32 vCPUs (AMD EPYC, Intel Xeon).", "search for the step's paths with the learned potential PET-MAD and D3(BJ), 2 runs (259 atoms): 2,877 to 8,834 s each on 32 vCPUs (AMD EPYC, Intel Xeon).", "r²SCAN+rVV10 search for saddles and their ends in the DFT code, with the learned potential PET-MAD choosing the steps, 3 runs (259 atoms): 4,625 to 24,516 s each on 32 vCPUs (AMD EPYC, Intel Xeon).", "rev-vdW-DF2 single point, with a search for lower electronic states, 3 runs (259 atoms): 607 to 766 s each on 32 vCPUs (AMD EPYC).", "optB88-vdW single point, with a search for lower electronic states, 3 runs (259 atoms): 696 to 814 s each on 32 vCPUs (AMD EPYC).", "RPBE single point, with a search for lower electronic states, 3 runs (259 atoms): 688 to 945 s each on 32 vCPUs (AMD EPYC, Intel Xeon).", "rev-vdW-DF2 single points on 2 structures in the DFT code, with a search for lower electronic states (259 atoms): 1,751 s on 32 vCPUs (Intel Xeon).", "optB88-vdW single points on 2 structures in the DFT code, with a search for lower electronic states (259 atoms): 3,493 s on 32 vCPUs (Intel Xeon).", "RPBE single points on 2 structures in the DFT code, with a search for lower electronic states (259 atoms): 1,445 s on 32 vCPUs (Intel Xeon).", "r²SCAN+rVV10 relaxation of a molecule in the DFT code, with the learned potential PET-MAD choosing the steps (12 atoms): 21 s on 8 vCPUs (AMD EPYC).", "r²SCAN+rVV10 single point of a molecule in the DFT code, with a search for lower electronic states (12 atoms): 29 s on 8 vCPUs (AMD EPYC).", "rev-vdW-DF2 single point of a molecule in the DFT code, with a search for lower electronic states (12 atoms): 23 s on 8 vCPUs (AMD EPYC).", "optB88-vdW single point of a molecule in the DFT code, with a search for lower electronic states (12 atoms): 24 s on 8 vCPUs (AMD EPYC).", "RPBE single point of a molecule in the DFT code, with a search for lower electronic states (12 atoms): 16 s on 8 vCPUs (AMD EPYC).", "rev-vdW-DF2 single points on 4 structures in the DFT code, with a search for lower electronic states (259 atoms): 2,428 s on 32 vCPUs (AMD EPYC).", "optB88-vdW single points on 4 structures in the DFT code, with a search for lower electronic states (259 atoms): 2,603 s on 32 vCPUs (AMD EPYC).", "RPBE single points on 4 structures in the DFT code, with a search for lower electronic states (259 atoms): 2,339 s on 32 vCPUs (AMD EPYC).", "r²SCAN+rVV10 force constants by finite differences in the DFT code, 4 runs (259 atoms): 1,941 to 8,787 s each on 32 vCPUs (AMD EPYC)."]}